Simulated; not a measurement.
{"formula": "SrCa6Mg6", "space_group": "Immm", "property": "optical response and colour of a metal", "method": {"name": "r²SCAN", "program": "dft", "known_error": "In our tests on 21 metals, its reflectance near 633 nm missed the measured one by 4 percentage points in the median, but by 19 to 28 in copper, TiN and AuAl₂, and in an earlier test by 38 in VN."}, "notes": ["The spectrum is that of independent particles, without local fields or spin–orbit coupling. The free electrons' damping isn't calculated, but taken as 0.1 eV. The transitions between bands are smeared by 0.1 eV, and their lifetimes, which would smooth peaks and dips, are left out.", "A reflectance is a flat surface's at normal incidence, and the colour is that of its mirror reflection in daylight. They and ε are means over polarisations. The film is free-standing and has that mean ε, and the sunlight is AM1.5G. The sphere is far smaller than the wavelength, and a value for a range is a mean over photon energy.", "The lowest plasmon is taken as the first energy at which ε₁ rises through zero with an ε₂ under 2, or under 5 if that zero is sharp. The strongest peak of energy loss can lie far higher. Over 8 eV ε₁ often grazes zero, so the plasmon can be many eV wide, and another zero could have counted. Its energy hasn't been tested against measurement."], "structure": {"cell": {"a": 6.556, "b": 11.514, "c": 11.649}, "sites": [["Sr", "2a", 0, 0, 0], ["Ca", "4g", 0, 0.347, 0], ["Ca", "4h", 0, 0.3147, 0.5], ["Ca", "4i", 0, 0, 0.34], ["Mg", "4j", 0.5, 0, 0.2321], ["Mg", "8k", 0.25, 0.25, 0.25]], "relaxed_in": "r²SCAN", "starting_structure": "a calculated one from the Alexandria database"}, "values": {"unscreened_plasma_energy_of_free_electrons_eV": 4.1, "least_unscreened_plasma_energy_over_polarisations_eV": 3.57, "polarisation_of_plasmon_and_onset": "along a", "lowest_plasmon_eV": 9.4, "interband_onset_eV": null, "reflectance_percent": {"450 nm": 64, "550 nm": 72, "633 nm": 79, "650 nm": 80}, "permittivity_at_633_nm": {"ε1": -9.7, "ε2": 4.5}, "interband_ε2": {"0.5 eV": 78, "0.75 eV": 30, "1 eV": 18, "1.25 eV": 12, "1.5 eV": 7.0, "2 eV": 4.3, "3 eV": 3.5, "5 eV": 3.0}, "plasmonic_quality_−ε1/ε2_at_633_nm": 2.1, "colour_CIELAB": {"L*": 88, "a*": 2, "b*": 7, "C*": 7}, "sunlight_absorbed_by_an_opaque_piece_percent": 21, "daylight_through_a_10_nm_film_percent": 55, "width_of_hyperbolic_range_eV": 0.0, "absorption_of_a_small_sphere_in_water_um2_per_um3": {"400 to 700 nm": 48, "700 to 1350 nm": 3.3}, "mean_interband_ε2_from_800_to_2500_nm": 23}, "ground_state": {"method": "r²SCAN", "program": "dft", "energy_above_hull_meV_per_atom": 54, "magnetic_order": "none"}, "notes_on_the_results": {"notes": ["The free electrons' plasma energy is 4.10 eV (4.6 along a, 4.1 along b and 3.6 along c). The plasmon is given for light polarised along a, where the crystal conducts best. With the transitions between bands, the lowest plasmon lies at 9.40 eV, where that polarisation's ε₁ rises through zero and ε₂, with the free electrons' part, is 0.20.", "Up to 8 eV, the mean ε₂ of the transitions between bands has a local peak of 3.0 at 5.0 eV. For light polarised along a, the ε₂ of the transitions between bands is already over 1 at 0.3 eV, the lowest energy that is looked at, so no onset is given. A clear window, in which it stays under 1 just above the plasmon, is looked for only where the plasmon lies under 5 eV.", "At 633 nm, by axis, ε is −9.4 + 4.0i along a, −10 + 3.5i along b and −9.3 + 6.1i along c. Depending on the polarisation, it reflects 80% along a, 83% along b and 73% along c, a contrast of 11 points by the unrounded values.", "Between 0.5 and 5 eV, a small sphere of it in water absorbs with its most prominent peak at 3.47 eV, where its cross-section for each volume is 168 μm² per μm³ and ε is −2.9 + 1.7i for the polarisation that absorbs most. The sphere's plasmon needs ε₁ near −3.5 and a small ε₂."]}, "run_times": {"this_property": ["r²SCAN single point with independent-particle optics (13 atoms, 160 k-points, 80-point k-mesh for the optics, 220 bands, k·p interpolation between the k-points): 2.5 min on 4 vCPUs (AMD EPYC)."]}}